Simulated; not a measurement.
{"formula": "WPd12In3", "space_group": "P4/mmm", "property": "Bader charges", "method": {"name": "r²SCAN, with Bader's analysis of the density", "program": "our DFT code", "known_error": "In our tests on over 100 crystals, our DFT code's and VASP's mean charges of an element differed by 0.01 e in the median, and by about 0.3 e at most, in perchlorates, where our DFT code's match a calculation with all the electrons."}, "notes": ["A Bader charge is not an oxidation state: in a salt it's usually smaller, and in an alloy it also counts how the atoms share the space.", "Our own script averages the atoms' charges, and gives any maximum of the density on a bond between two like atoms of a non-metal or metalloid to those atoms.", "Electrons between the atoms, as in an electride, count as an atom's unless the density has a maximum there.", "The values leave out spin–orbit coupling."], "values": {"mean_charges_e": {"W": 1.17, "Pd": -0.3, "In": 0.82}, "mean_basin_volumes_Å3": {"W": 13.9, "Pd": 16.1, "In": 14.8}}, "structure": {"cell": {"a": 3.954, "c": 16.061}, "sites": [["W", "1a", 0, 0, 0], ["Pd", "1c", 0.5, 0.5, 0], ["Pd", "1d", 0.5, 0.5, 0.5], ["Pd", "2h", 0.5, 0.5, 0.2431], ["Pd", "4i", 0, 0.5, 0.1153], ["Pd", "4i", 0, 0.5, 0.3732], ["In", "1b", 0, 0, 0.5], ["In", "2g", 0, 0, 0.2516]], "relaxed_in": "r²SCAN", "starting_structure": "a calculated one from the Alexandria database"}, "ground_state": {"method": "r²SCAN", "program": "our DFT code", "energy_above_hull_meV_per_atom": 16, "magnetic_order": "none"}, "run_times": {"this_property": ["Our DFT code, r²SCAN single point with Bader charges (16 atoms, 864 k-points): 21 s on 16 vCPUs (AMD EPYC)."]}}